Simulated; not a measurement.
{"series": "Core levels after adsorption of compounds of W on amorphous InGaZnO₄ with 6.9 OH per nm²", "what_changes": "the ligands", "about": "These values are gathered from the members' own records, and the series may have further members that aren't given here. A pair of members is compared in the methods that have both. The methods disagree on it if two put it in opposite orders, each by more than any stated margin, and it's otherwise too close to tell if one is within that margin. Signs are counted likewise. A percentage is null where the mean size is within the margin. Agreement between methods doesn't show that they're right.", "quantities": [{"quantity": "W 4f7/2 binding energy from the clean face's vacuum level, in eV", "methods_and_checks": ["Plane-wave PAW DFT in VASP 6.6.1, as the difference of total energies with and without a core hole, corrected on a surface for the hole's periodic images. Each functional takes the same structure, which r²SCAN+rVV10 in our DFT code relaxed, mostly from a learned potential's proposal. Each element's binding energies are tied to one measured line, so the functionals' agreement on their size shows little, and it's their changes between members that test them. The runs have a frozen core, and on our test molecules r²SCAN's 2p shifts of Al, Si, P and S were on average 6 to 7% larger than all-electron PySCF's, by up to 0.6 eV, and some metals' were off by as large a share or more. A small shift whose initial- and final-state parts nearly cancel can be off by a larger one. A member with unlike atoms of an element gives the sort that its note names. Unless the quantity names an element, that atom can be of another element from one member to the next, as the one that binds comes first. Outside metals each face has its own zero, its vacuum level, so a change of binding energy between faces includes that of their potentials, and spectra wouldn't show it as it stands. Members can differ in their site and coverage, and their own records have the known errors."], "members": [{"member": "WF6", "note": "4f7/2 of W in WF6, bonded to 6 F, and to O of the surface; its own record has a doubt; its sort is unchecked against measurements. Its energy was slow to settle, probably as electrons drifted into a level that the hole pulls down, so every functional's value may include some or all of that transfer.", "r²SCAN": 41.61, "HSE06": 42.28, "PBEsol": 41.04}, {"member": "W(CO)6", "note": "4f7/2 of W in W(CO)6 (which has no bond to the surface), bonded to 6 C; its sort is unchecked against measurements", "r²SCAN": 36.92, "HSE06": 36.68, "PBEsol": 36.82}], "agreement": {"margin": 0.1, "all methods": {"on_each_member's_sign": {"agree": 2, "disagree": 0}, "on_each_pair's_order": {"agree": 1, "disagree": 0}}, "HSE06 against r²SCAN": {"on_each_member's_sign": {"agree": 2, "disagree": 0}, "on_each_pair's_order": {"agree": 1, "disagree": 0}, "mean_difference": 0.215, "mean_absolute_difference_as_percent_of_the_mean_size": 1.2, "mean_absolute_difference_in_changes_between_members_as_percent_of_their_mean_size": 19.4}, "PBEsol against r²SCAN": {"on_each_member's_sign": {"agree": 2, "disagree": 0}, "on_each_pair's_order": {"agree": 1, "disagree": 0}, "mean_difference": -0.335, "mean_absolute_difference_as_percent_of_the_mean_size": 0.9, "mean_absolute_difference_in_changes_between_members_as_percent_of_their_mean_size": 10.0}}}]}